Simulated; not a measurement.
{"formula": "Cs2SrV4O12", "space_group": "P4/mmm", "property": "Bader charges", "method": {"name": "r²SCAN, with Bader's analysis of the density", "program": "our DFT code", "known_error": "In our tests on over 100 crystals, our DFT code's and VASP's mean charges of an element differed by 0.01 e in the median, and by about 0.3 e at most, in perchlorates, where our DFT code's match a calculation with all the electrons."}, "notes": ["Sites are numbered by element in the order of the structure's list, and are given only where an element's atoms differ by 0.05 e or more.", "A Bader charge is not an oxidation state: in a salt it's usually smaller, and in an alloy it also counts how the atoms share the space.", "Our own script averages the atoms' charges, and gives any maximum of the density on a bond between two like atoms of a non-metal or metalloid to those atoms.", "The remaining notes are on the crystal's structure and ground state.", "In a chromate or an alkali metal's vanadate, the gap in r²SCAN can be too wide, as four were by 15 to 23% in our tests."], "structure": {"cell": {"a": 7.922, "c": 5.612}, "sites": [["Cs", "2e", 0, 0.5, 0.5], ["Sr", "1b", 0, 0, 0.5], ["V", "4j", 0.2773, 0.2773, 0], ["O", "4n", 0.2371, 0.5, 0], ["O", "8r", 0.1938, 0.1938, 0.2402]], "relaxed_in": "r²SCAN", "starting_structure": "a measured one from the Crystallography Open Database"}, "values": {"mean_charges_e": {"Cs": 0.9, "Sr": 1.72, "V": 2.26, "O": -1.05}, "charges_of_unlike_sites_e": {"O1": -1.15, "O2": -0.99}, "mean_basin_volumes_Å3": {"Cs": 33.7, "Sr": 17.0, "V": 7.9, "O": 17.8}}, "ground_state": {"method": "r²SCAN", "program": "our DFT code", "energy_above_hull_meV_per_atom": 0, "magnetic_order": "none"}, "notes_on_the_results": {"notes": ["The basins leave out 6% of the cell, where the density is under 0.001 electrons per bohr³."]}, "run_times": {"this_property": ["Our DFT code, r²SCAN single point with Bader charges (19 atoms, 175 k-points): 26 s on 4 vCPUs (AMD EPYC)."]}}